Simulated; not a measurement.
{"formula": "SrRhTeO6", "space_group": "P-31c", "property": "surface energy and band edges", "of": {"face": "(0 0 0 1)", "termination": "half a plane of Sr, with 3 O at 1.61 Å beneath it as cut"}, "method": {"name": "r²SCAN on a slab, with HSE06 for the band edges that are marked so", "program": "dft", "known_error": "Magnets with a gap are untested, and on ten faces of other crystals ionisation energies were on average 0.8 eV too low in r²SCAN and 0.4 eV off in HSE06, and up to 1.7 and 1.1 too low."}, "notes": ["The slab was started in the crystal's magnetic order, and no other was tried at the face.", "The moments are sizes, for each element's outermost atoms, however deep those lie. Each is within a sphere whose radius is about 0.4 of its atom's shortest bond, so a change in that bond at the face changes the value by that alone.", "The cut leaves half of one plane on each side, and a face that ends in a whole plane can have very different values.", "The cut breaks 12.8 Sr–O (2.52 to 2.55 Å) bonds per nm², for the two new faces together.", "The slab's atoms weren't shaken in DFT, so any distortion that orders the orbitals at the face may have been missed. In our tests with a U on six faces whose ions have a choice of orbitals, shaking lowered two surface energies, by 12 and 23%.", "The slab is bare and stoichiometric. A learned potential (PET-OMat) chose its cut and starting positions, from which r²SCAN relaxed it, with its middle held. A reconstruction may have been missed.", "The values leave out spin–orbit coupling.", "The remaining notes are on the crystal's structure and ground state.", "The magnetic orders were compared without spin–orbit coupling, which is strong on Rh, and can change which is lowest.", "r²SCAN can choose the wrong magnetic order, or give one to a crystal that really has none."], "caution": "The crystal's structure or ground state is in some doubt; see the notes after the results.", "values": {"surface_energy_J_per_m2": 0.89, "ionisation_energy_eV": 3.5, "electron_affinity_eV": 3.19, "ionisation_energy_hse06_eV": 4.56, "electron_affinity_hse06_eV": 2.76, "gap_at_face_eV": 0.32, "tensile_surface_stress_averaged_over_directions_N_per_m": -1.0, "outer_atoms_move_out_from_slab_middle_A": {"Sr": -0.48}, "moment_within_spheres_of_topmost_atoms_μB": {"Rh": 0.49}, "their_moment_within_spheres_in_the_crystal_μB": {"Rh": 0.51}}, "structure": {"cell": {"a": 5.209, "c": 10.8}, "sites": [["Sr", "2b", 0, 0, 0], ["Rh", "2c", "1/3", "2/3", 0.25], ["Te", "2d", "2/3", "1/3", 0.25], ["O", "12i", 0.0073, 0.3778, 0.6494]], "relaxed_in": "r²SCAN", "starting_structure": "a calculated one from the Alexandria database", "slab": {"atoms": 72, "thickness_A": 21.6, "surface_cell": {"a": 5.26, "b": 8.93, "gamma": 90.0}}}, "ground_state": {"method": "r²SCAN", "program": "dft", "energy_above_hull_meV_per_atom": 9, "magnetic_order": "ferromagnetic", "kind_of_order_is_decided_in_this_method": false}, "notes_on_the_results": {"notes": ["The remaining notes are on the crystal's structure and ground state.", "The magnetic order is undecided, since the lowest states are too close to rank with confidence.", "The gap depends on the order: in r²SCAN and on the same k-points, another state, with opposed spins and no net moment, has a gap that is 0.10 eV wider.", "A distortion to a lower symmetry strains the crystal by up to 1.5% and shifts atoms by up to 0.04 Å, which is averaged out in the structure that is given.", "Without a U, the gap in r²SCAN of a compound with moments on an open d shell can be several times too narrow."]}, "run_times": {"this_property": ["The learned potential PET-OMat, first guess at the structure, which DFT may not use (18 atoms): 11 s on 4 vCPUs (AMD EPYC).", "The learned potential PET-OMat, screening and relaxations of candidate slabs, 4 runs: from 1.8 min (at most 96 atoms, 1 face) to 7.6 min (at most 96 atoms, 12 faces) on 16 vCPUs (AMD EPYC), summing to 18 min.", "r²SCAN relaxation in a fixed cell, 8 runs (spin-polarised, cell with vacuum): from 50 s (36 atoms, 15 k-points, 9 steps) to 6.2 min (90 atoms, 28 k-points, 7 steps) on 16 vCPUs, summing to 27 min.", "r²SCAN single point, 12 runs (spin-polarised): from 28 s (36 atoms, 8 k-points, cell with vacuum) to 6.1 min (90 atoms, 44 k-points, cell with vacuum) on 16 vCPUs (AMD EPYC), summing to 24 min.", "HSE06 single point with band energies (18 atoms, 30 k-points, bands at 5 k-points, spin-polarised): 32 s on 16 vCPUs (AMD EPYC).", "r²SCAN single point with band energies (18 atoms, 30 k-points, bands at 1 k-point, spin-polarised): 12 s on 4 vCPUs (AMD EPYC).", "r²SCAN single point with band energies, 3 runs (spin-polarised): from 27 s (18 atoms, 75 k-points, bands at 1 k-point) to 7.9 min (90 atoms, 55 k-points, bands at 22 k-points, cell with vacuum) on 16 vCPUs, summing to 12 min.", "HSE06 single point, 3 runs (8 k-points, spin-polarised, cell with vacuum): from 3.5 min (36 atoms) to 12 min (54 atoms) on 16 vCPUs (AMD EPYC), summing to 23 min.", "Together these used 28 vCPU-hours.", "These runs were for 3 cuts of its faces together."]}}